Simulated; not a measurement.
{"step": "Al(C2H5)2* + TiF4* → Al(C2H5)2F* + TiF3*", "face": "γ-TiAl(110)", "about": "Part of a network of reactions for the thermal atomic layer deposition of TiAl on itself. The slab was cut from the crystal at rev-vdW-DF2's lattice (a = 2.808, c = 4.064 Å), and is 8.4 Å thick, with its lowest 57% of atoms held and Al outermost. Its indices are those of the usual four-atom cell, whose a is √2 times that one. In rev-vdW-DF2 it had the lowest surface energy, by only 1 to 3%, of 8 endings of 5 low-index faces that aren't polar, each in its smallest cell, at chemical potentials midway between those of the film's equilibria with its two neighbouring solids. In rev-vdW-DF2's tests of this slab with Cl, CO and an adatom, a finer k-mesh than the energies' moved an energy of adsorption by up to 0.02 eV (1.3%), a wider cell (where the site was the same) by 0.02 eV (1.4%), and more held layers by 0.09 eV (6.0%), where the percentages are of those energies' mean size. The film is taken to be this form of the crystal, though it may grow in another, or be amorphous. The clean slab has no moment in rev-vdW-DF2, but r²SCAN+rVV10 has a magnetic state that is 5 meV an atom lower, which isn't used.", "method": "Plane-wave PAW DFT in our DFT code. rev-vdW-DF2 made the structures and vibrations, from starts that learned potentials proposed, and r²SCAN+rVV10, optB88-vdW and RPBE are single points on those structures. optB88-vdW is close kin to rev-vdW-DF2, so their agreement shows little, and RPBE has no dispersion, so it binds large fragments too weakly. A star marks what is adsorbed. Each fragment is alone in its cell on a clean face, where a film that grows is crowded and rough. Energies are electronic, with no zero-point energy unless they say so. The slab is Al64Ti48, with its lowest 64 atoms held, in a cell of 1.83 nm² by 27.5 Å, with a dipole correction. Its k-mesh is 2×2 shifted for structures and 2×2 shifted for energies, which are extrapolated from a Gaussian smearing of 0.2 eV. Each energy had a search for lower electronic states. rev-vdW-DF2's also tested for a magnet, and the other methods have spin only where it found one. Wavenumbers are with the slab held still, so by the reduced mass the stretch of a bond to one of its atoms is too low, by up to about half where that atom is much the lighter. Reactants and products are each at their lowest found, and apart, from runs that aren't among those timed here. For a metal complex that any cycle doses, a whole silane, H2, O2, O3 and N2O, that is only among the forms in which it lands from the gas. Atoms count as bonded within 1.22 times the sum of their covalent radii plus 0.1 Å, and hollows of different stacking aren't told apart.", "search": "The learned potential PET-MAD began 18 scans and 40 guesses with the bonds half made, and refined the lowest, which it also tried at 24 other places. Another learned potential climbed from 32 copies of the lowest tops. DFT tried 3 of the lowest paths, and a lower one may exist. Moves between sites and conformers are taken to be faster than the step. One calculator jumped between all these structures, which is the likely cause of any warning on its trajectory's energy.", "known_errors": ["Against 15 barriers of small molecules on Ru, Rh, Ir and NiAl, derived from measurements (three are those of functionals that match molecular beams, one of them RPBE), the mean absolute error was 0.41 eV (46% of the mean size) in rev-vdW-DF2, 0.50 (55%) in r²SCAN+rVV10, 0.35 (39%) in optB88-vdW and 0.16 (18%) in RPBE. On average rev-vdW-DF2 put the 7 from the gas 0.56 eV (77%) too low, the 5 splittings on the surface 0.29 eV (31%) too low and the 3 recombinations 0.28 eV (22%) too high. In rev-vdW-DF2, 29 differences between them of over 0.2 eV (0.87 on average) were 58% off, and 86% had the right sign. So rev-vdW-DF2 missed our pass mark (0.2 eV and 25%, with differences under 50% off and 85% right in sign). RPBE met it. Trends between faces are barely tested. No measured case had a halogen, a precursor or a large ligand, or was on Mo or a silicide.", "In all 26 whole reactions that were checked against tabulated enthalpies (of metal halides, carbonyls and RuO₄), all four methods put the way from the gaseous precursor to the film too far uphill, by a mean 1.6 to 1.9 eV a molecule (47% to 57% of the mean size). Their spread doesn't show this error, and how it's shared among the steps is unknown.", "A random 162 steps were searched again on PET-MAD alone, about three times as hard and from another seed. In rev-vdW-DF2 its top was over 0.1 eV lower (about 14% of a typical barrier) in 24, and that much higher in 11. Only 10 of the lower ones were converged saddles that lead to the products, and those were at most 0.5 eV lower.", "As a test of the program alone, VASP made r²SCAN+rVV10 single points on the same structures for 1099 steps of smaller fragments without spin. Its barriers differed from our DFT code's by a mean 0.004 eV (0.6% of their mean size), and by at most 0.03."], "outcome": "The top is a saddle that was converged on DFT's forces, with a negative curvature along its mode. DFT relaxations from its two sides gave the structures before and after it. Those could stop at 0.05 eV/Å, so either may be a shelf and no true minimum.", "rates": {"about": "By transition-state theory, at kT/h over the highest in free energy of the top and the two sides, with no tunnelling, diffusion or count of equivalent paths. Where two fragments meet, a constant is per site, and is to be multiplied by both coverages. The adsorbate's atoms vibrate harmonically on a rigid slab, with imaginary modes and those under 50 cm⁻¹ raised to that, which understates the entropy of what is loosely bound.", "°C": [200, 300, 400], "backward": {"rev-vdW-DF2_zero_point_change_to_the_top_eV": -0.02, "rev-vdW-DF2_prefactor_over_the_top_at_300_°C_per_s": "5.4e+12", "log10_rate_constant_per_s": {"rev-vdW-DF2": [12.0, 12.2, 12.3], "r²SCAN+rVV10": [12.1, 12.2, 12.3], "optB88-vdW": [12.1, 12.2, 12.3], "RPBE": [11.0, 11.3, 11.5], "range": [1.1, 0.9, 0.8], "range_without_RPBE": [0.1, 0.0, 0.0]}}}, "in_rev-vdW-DF2": {"apart": {"TiF4*": "Ti to 4 Al and 1 Ti; F to 1 Al (×4)", "Al(C2H5)2F*": "Al to 3 Al and 1 Ti; C to 1 Al; F to 1 Al", "TiF3*": "Ti to 4 Al and 1 Ti; F to 1 Al (×3)"}, "along_the_path": {"before": {"eV_against_the_top_on_the_structures_mesh": -0.58, "parting_Ti16–F20_Å": 1.99, "forming_Al1–F20_Å": 3.27, "bonded": "Al to 3 Al and 1 Ti; C to 1 Al; Ti to 4 Al and 1 Ti; F to 1 Al (×4)"}, "top": {"eV_against_the_top_on_the_structures_mesh": 0.0, "parting_Ti16–F20_Å": 2.71, "forming_Al1–F20_Å": 2.08, "bonded": "Al to 4 Al and 1 Ti; C to 1 Al; Ti to 4 Al and 1 Ti; F to 1 Al (×4)"}, "after": {"eV_against_the_top_on_the_structures_mesh": -0.03, "parting_Ti16–F20_Å": 3.17, "forming_Al1–F20_Å": 1.9, "bonded": "Al to 4 Al and 1 Ti; C to 1 Al; Ti to 4 Al and 1 Ti; F to 1 Al (×4)"}}, "at_the_top": {"bonds_to_the_slab_Å": {"Al1–Al(s)": [2.72, 2.77, 3.1, 3.14], "Al1–Ti(s)": [2.87], "C9–Al(s)": [2.42], "Ti16–Ti(s)": [2.62], "Ti16–Al(s)": [2.82, 2.82, 2.84, 2.89], "F17–Al(s)": [1.89], "F18–Al(s)": [1.91], "F19–Al(s)": [1.88], "F20–Al(s)": [1.86]}, "own_bonds_Å": {"Al1–C2": 1.99, "C2–C5": 1.53, "Al1–C9": 2.1, "C9–C12": 1.54, "Ti16–F17": 1.98, "Ti16–F18": 1.98, "Ti16–F19": 1.98, "Al1–F20": 2.08}, "bader_charge_e": -2.32, "bader_charges_e": {"Al1": 1.57, "C2": -0.62, "C5": 0.02, "C9": -0.78, "C12": 0.03, "Ti16": 1.16, "F17": -0.84, "F18": -0.85, "F19": -0.84, "F20": -0.96}, "work_function_eV": {"clean": 4.27, "with_it": 4.26}, "d_band_centre_of_the_bonded_atoms_when_clean_eV": 1.13, "largest_move_of_a_slab_atom_Å": 0.16, "wavenumbers_cm-1": "115i 45 62 75 81 104 115 118 129 141 146 162 163 186 197 206 209 224 250 265 268 289 304 318 386 428 439 441 487 528 570 607 872 891 928 945 965 991 1162 1170 1202 1208 1357 1361 1375 1386 1436 1437 1445 1449 2798 2873 2901 2909 2910 2918 2958 2959 2970 2994", "structure_Å": "Al1 0.00 0.00 1.57; C2 1.37 -0.31 2.99; H3 2.29 0.27 2.75; H4 0.96 0.18 3.89; C5 1.74 -1.76 3.28; H6 0.85 -2.38 3.51; H7 2.43 -1.86 4.13; H8 2.23 -2.23 2.41; C9 -1.79 -0.56 2.52; H10 -2.65 -1.19 2.19; H11 -1.30 -1.25 3.24; C12 -2.37 0.67 3.23; H13 -2.85 1.36 2.52; H14 -3.12 0.39 3.99; H15 -1.58 1.25 3.74; Ti16 0.26 4.74 1.41; F17 -1.58 4.20 1.89; F18 2.16 4.98 1.90; F19 0.08 6.65 1.88; F20 0.11 2.07 1.82; Ti(s) 0.22 -0.21 -1.28; Al(s) 0.27 2.24 -0.03; Al(s) 0.16 -2.70 -0.03; Al(s) 2.58 0.60 -0.05; Al(s) -2.09 -1.01 0.16; Ti(s) 0.30 4.71 -1.22; Al(s) -2.08 3.88 0.09; Al(s) 0.36 7.25 0.12; Al(s) 2.68 5.51 0.14"}}, "notes": ["Al(C2H5)2* has no energy, as it relaxed to Al(C2H5)* + C2H5*.", "Whatever has over nine atoms other than H is in a wider cell than the rest. Each energy is taken against its own cell's clean slab."], "doubts": ["Some of these results are doubtful; see the notes after them."], "notes_on_the_results": {"doubts": ["TiF3* has a moment, but r²SCAN+rVV10 would make the whole slab a magnet. So that method ran without spin, and its energy includes rev-vdW-DF2's change with spin, of -0.01 eV.", "TiF3* has a moment in RPBE that differs from rev-vdW-DF2's by over 2 μB, so that energy may include the slab's own magnetism."]}, "run_times": ["a search for a fragment's poses with the learned potential PET-MAD (127 atoms): 1,967 s on 16 vCPUs (Intel Xeon).", "a search for a step's saddles with the learned potential PET-MAD (132 atoms): 4,258 s on 16 vCPUs (Intel Xeon).", "rev-vdW-DF2 search for a saddle and its ends in our DFT code, with the learned potential PET-MAD choosing the steps, 2 runs (132 atoms): 2,212 to 4,433 s each on 16 vCPUs (AMD EPYC, Intel Xeon).", "rev-vdW-DF2 relaxation of a slab in our DFT code (112 atoms): 58 s on 16 vCPUs (AMD EPYC).", "rev-vdW-DF2 single point on a slab in our DFT code, with a search for lower electronic states, 3 runs (112 to 132 atoms): 32 to 881 s each on 16 vCPUs (AMD EPYC, Intel Xeon).", "r²SCAN+rVV10 single point on a slab in our DFT code, with a search for lower electronic states, 2 runs (112 to 132 atoms): 96 to 466 s each on 16 vCPUs (AMD EPYC, Intel Xeon).", "optB88-vdW single point on a slab in our DFT code, with a search for lower electronic states, 2 runs (112 to 132 atoms): 53 to 56 s each on 16 vCPUs (AMD EPYC).", "RPBE single point on a slab in our DFT code, with a search for lower electronic states, 2 runs (112 to 132 atoms): 35 to 72 s each on 16 vCPUs (AMD EPYC, Intel Xeon).", "searches for saddles and their ends with a learned potential, and not DFT (132 atoms): 42 s on one shared H100.", "rev-vdW-DF2 force constants of an adsorbate by finite differences in our DFT code, 4 runs (132 atoms): 660 to 964 s each on 16 vCPUs (AMD EPYC)."]}